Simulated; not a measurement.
{"formula": "LaRu4Sb12", "space_group": "Im-3", "property": "relaxed structure and formation energy", "method": {"name": "r²SCAN", "program": "dft", "known_error": "On compounds other than oxides and halides in our tests, it missed measured formation enthalpies by 0.06 eV per atom and volumes by 1.6% on average. Its competing phases and elements may have used one too. Put on one zero, their energies agreed within 0.13 meV per atom in nine of ten, but about one magnetic run in fifty ended in another state."}, "notes": ["A learned potential took the relaxation's first steps, and DFT finished it. No distortion of lower symmetry was looked for, except any that an order of spins or orbitals brings, so the crystal may be unstable against one.", "The values with spin–orbit coupling rest on a further run, with no atom moved. All the others leave it out.", "The hull is built from a list of measured and predicted phases of these elements, in the same method. Most of those were relaxed by a learned potential and then loosely by DFT, which in a few left the potential's cell as it was.", "In our tests the cohesive energies of 22 transition metals missed by 0.4 eV per atom on average, and a compound carries its elements' errors in proportion.", "The states at the Fermi level are averaged over about 0.1 eV.", "The formation energy is relative to double hcp La, hcp Ru and rhombohedral Sb.", "Our list of phases has no other structure of this formula, so none was compared."], "structure": {"cell": {"a": 9.337}, "sites": [["La", "2a", 0, 0, 0], ["Ru", "8c", 0.25, 0.25, 0.25], ["Sb", "24g", 0, 0.1582, 0.3413]], "relaxed_in": "r²SCAN", "before_relaxation": {"source": "a calculated one from the Materials Project", "space_group": "Im-3", "cell": {"a": 9.337}, "sites": [["La", "2a", 0, 0, 0], ["Ru", "8c", 0.25, 0.25, 0.25], ["Sb", "24g", 0, 0.1586, 0.3412]]}}, "values": {"formation_energy_eV_per_atom": -0.414, "energy_above_hull_meV_per_atom": 0, "cohesive_energy_eV_per_atom": 3.92, "band_gap_eV": 0.0, "states_at_fermi_level_per_eV_per_atom": 0.49, "unenhanced_sommerfeld_coefficient_mJ_per_K2_per_mol_of_atoms": 1.14, "density_g_per_cm3": 8.18, "volume_Å3_per_atom": 23.94, "magnetic_order": "none", "formation_energy_with_spin_orbit_eV_per_atom": -0.412, "band_gap_with_spin_orbit_eV": 0.0, "states_at_fermi_level_with_spin_orbit_per_eV_per_atom": 0.51, "dimensions_of_bonding": 3, "is_polar": false, "nearest_neighbours_Å": {"Ru–Sb": 2.63, "La–Sb": 3.51}, "neighbours": {"La": "12 Sb at 3.51 Å [distorted icosahedron]", "Ru": "6 Sb at 2.63 Å [octahedron, angles 84 to 96°]", "Sb": "2 Ru at 2.63 Å (125° apart), 2 Sb at 2.95 and 2.96 Å and 1 La at 3.51 Å"}, "lowest_mixture_of_other_formulas": [{"formula": "RuSb2", "space_group": "Pnnm", "share_of_atoms": 0.706, "formation_energy_eV_per_atom": -0.286, "structure_is_from": "the Materials Project"}, {"formula": "La2Sb5", "space_group": "P2_1/m", "share_of_atoms": 0.206, "formation_energy_eV_per_atom": -0.896, "structure_is_by_analogy": true}, {"formula": "Sb", "share_of_atoms": 0.088}], "energy_above_that_mixture_meV_per_atom": -28}, "measured": ["The measured bulk modulus is 98 GPa (quoted by Matsuhira et al., Journal of the Physical Society of Japan, 2009).", "The measured Debye temperature is 275 K, from the heat capacity's T³ term, on a single crystal (Matsuhira et al., Journal of the Physical Society of Japan, 2009).", "The measured superconducting critical temperature is 3.58 K (quoted by Namiki et al., arXiv:0710.0439, 2007).", "The measured Sommerfeld coefficient is 47 mJ/K² per mole of formula units, at low temperatures, by thermal-relaxation calorimetry, on a single crystal (Matsuhira et al., Journal of the Physical Society of Japan, 2009).", "Another published value of the Sommerfeld coefficient is 37 mJ/K² per mole of formula units (quoted by Namiki et al., arXiv:0710.0439, 2007).", "Measured: Sommerfeld coefficient 2.18 mJ/(K² mol of atoms).", "Measured: Sommerfeld coefficient 2.76 mJ/(K² mol of atoms) (at low temperatures, by thermal-relaxation calorimetry, on a single crystal).", "Measured: band gap 0 eV (filled skutterudite, a metal, no gap)."], "notes_on_the_results": {"notes": ["The relaxed crystal is itself among the listed phases, one from the Materials Project, and the Materials Project or the COD lists a sample in its space group.", "No moments survive from a start with parallel spins.", "Its Fermi level lies about 0.7 eV below a gap of about 0.4 eV, with 1 hole between them for every 17 atoms."]}, "run_times": {"relaxation_and_ground_state": ["r²SCAN single point, 4 runs (17 atoms): from 13 s (5×5×5 k-mesh, light settings) to 21 s (5×5×5 k-mesh, spin-polarised, light settings) on 4 vCPUs (AMD EPYC), summing to 64 s.", "r²SCAN relaxation (17 atoms, 5×5×5 k-mesh, 5 steps): 12 s on 16 vCPUs (AMD EPYC).", "r²SCAN single point with band energies (17 atoms, 5×5×5 k-mesh, bands at 35 k-points): 11 s on 16 vCPUs (Intel Xeon).", "r²SCAN single point with density of states (17 atoms, 4×4×4 k-mesh, 8×8×8 k-mesh for the density of states): 7 s on 16 vCPUs (AMD EPYC).", "r²SCAN+SOC single point with density of states (17 atoms, 4×4×4 k-mesh, 8×8×8 k-mesh for the density of states): 34 s on 16 vCPUs (AMD EPYC).", "Together these used 21 vCPU-minutes."]}}